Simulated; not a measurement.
{"formula": "Pd4AgZn5", "space_group": "P4/mmm", "property": "orbital make-up of the electronic states", "method": {"name": "r²SCAN, with Löwdin's projections of the states", "program": "our DFT code", "known_error": "In our tests on 61 crystals, our DFT code and VASP agreed within 0.05 eV on a centre and 1 point on a share nine times in ten, but another choice of orbitals often changes a share by 10 to 60% of itself, and typically moves a centre by 0.1 eV, or by 0.3 for an early metal's d and 0.7 for a metal's p."}, "notes": ["Our DFT code projects the states on free atoms' orbitals, made orthogonal by Löwdin's method, and our own script averages over energy, so counts and shares are approximate.", "A shell's centre is the mean energy of the middle 80% of its filled states, over all its element's atoms, and its marks are the means around their 10% and 90% points. Its count includes its share of the bonds, so a formally empty shell has one too.", "In our tests against measurement (in arXiv:1505.05245 and arXiv:2007.11150), r²SCAN put the d states of Zn and Cd 1.6 to 3.2 eV too high.", "Energies are from the Fermi level, and states are counted down to −12 eV, or −17 for Zn 3d. A shell may have gaps between its marks, so its centre is a mean and needn't be a level. Weight in a distant band can pull a mark far out, and the centre too.", "Densities of states are of both spins, and are converged to about 5%, except beside narrow peaks and in dips. Those at the Fermi level are averaged over about 0.1 eV, so beside a steep edge they take in its tail."], "caution": "Some of these results are doubtful; see the notes after them.", "structure": {"cell": {"a": 2.896, "c": 17.02}, "sites": [["Pd", "2g", 0, 0, 0.2072], ["Pd", "2g", 0, 0, 0.4024], ["Ag", "1a", 0, 0, 0], ["Zn", "1d", 0.5, 0.5, 0.5], ["Zn", "2h", 0.5, 0.5, 0.1104], ["Zn", "2h", 0.5, 0.5, 0.3049]], "relaxed_in": "r²SCAN", "starting_structure": "a calculated one from the Alexandria database"}, "values": {"filled_shells": {"Pd 4d": {"electrons_per_atom": 9.6, "centre_eV": -3.4, "lower_mark_eV": -5.6, "upper_mark_eV": -2.1}, "Ag 4d": {"electrons_per_atom": 9.9, "centre_eV": -5.42, "lower_mark_eV": -6.9, "upper_mark_eV": -4.3}, "Zn 3d": {"electrons_per_atom": 10.0, "centre_eV": -7.61, "lower_mark_eV": -8.0, "upper_mark_eV": -6.8}}, "states_at_the_fermi_level_per_eV_per_atom": 0.25, "mean_states_per_eV_per_atom_in_ranges_from_the_fermi_level": {"−1.5 to 0 eV": 0.25, "−0.3 to 0 eV": 0.25, "0 to 0.3 eV": 0.27, "0 to 1.5 eV": 0.29}, "shares_at_the_fermi_level_percent": {"Pd 4d": 23, "Ag 4d": 2, "Zn 3d": 1, "the rest": 74}, "states_at_the_fermi_level_per_eV_per_atom_of_its_element": {"Pd 4d": 0.14, "Ag 4d": 0.044, "Zn 3d": 0.006}}, "ground_state": {"method": "r²SCAN", "program": "our DFT code", "energy_above_hull_meV_per_atom": 15, "magnetic_order": "none"}, "notes_on_the_results": {"notes": ["Within 1.5 eV of the Fermi level the density of states, per eV and atom and averaged over about 0.1 eV, is highest (0.36) at +0.45 eV. Within 1.5 eV of the Fermi level it is lowest (0.22) at −0.40 eV.", "The rest of the states lies in shells that aren't named, such as most elements' outer s, or in no orbital, as between the atoms. At the Fermi level it is so large that the named shells are a poor description. Most metals' empty p shells aren't projected on, so their neighbours' counts and shares take in part of that weight."]}, "run_times": {"this_property": ["Our DFT code, r²SCAN single point with density of states (10 atoms, 432 k-points, 2,116-point k-mesh for the density of states): 17 s on 16 vCPUs (AMD EPYC)."]}}